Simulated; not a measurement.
{"formula": "Ba3LaSb2O9", "space_group": "P-3m1", "property": "Bader charges", "method": {"name": "r²SCAN, with Bader's analysis of the density", "program": "our DFT code", "known_error": "In our tests on over 100 crystals, our DFT code's and VASP's mean charges of an element differed by 0.01 e in the median, and by about 0.3 e at most, in perchlorates, where our DFT code's match a calculation with all the electrons."}, "notes": ["A Bader charge is not an oxidation state: in a salt it's usually smaller, and in an alloy it also counts how the atoms share the space.", "Our own script averages the atoms' charges, and gives any maximum of the density on a bond between two like atoms of a non-metal or metalloid to those atoms.", "Electrons between the atoms, as in an electride, count as an atom's unless the density has a maximum there.", "The values leave out spin–orbit coupling."], "caution": "The crystal's structure or ground state is in some doubt; see the notes after the results.", "structure": {"cell": {"a": 6.084, "c": 7.476}, "sites": [["Ba", "1a", 0, 0, 0], ["Ba", "2d", "1/3", "2/3", 0.317], ["La", "1b", 0, 0, 0.5], ["Sb", "2d", "1/3", "2/3", 0.838], ["O", "3e", 0.5, 0, 0], ["O", "6i", 0.1784, 0.8216, 0.6862]], "relaxed_in": "r²SCAN", "starting_structure": "a calculated one from the Alexandria database"}, "values": {"mean_charges_e": {"Ba": 1.6, "La": 2.1, "Sb": 2.7, "O": -1.37}, "mean_basin_volumes_Å3": {"Ba": 23.9, "La": 17.2, "Sb": 10.3, "O": 14.4}}, "ground_state": {"method": "r²SCAN", "program": "our DFT code", "energy_above_hull_meV_per_atom": 70, "magnetic_order": "none"}, "notes_on_the_results": {"notes": ["The remaining notes are on the crystal's structure and ground state.", "The ground state's Fermi level lies about 1.6 eV above a gap of about 1.6 eV, with 1 electron between them for every 15 atoms.", "By the formula's charges, its Sb has a partly filled s shell, so in the real crystal those ions may split into two valences and open a gap. In our tests BaBiO₃, SrBiO₃ and BiO₂ were metals with one Bi site, but had gaps in lower forms with two."]}, "run_times": {"this_property": ["Our DFT code, r²SCAN single point with Bader charges (15 atoms, 448 k-points): 9 s on 16 vCPUs (AMD EPYC)."]}}